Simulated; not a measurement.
{"formula": "YAu4GaAl2", "space_group": "R-3m", "property": "optical response and colour of a metal", "method": {"name": "r²SCAN", "program": "dft", "known_error": "In our tests on 21 metals, its reflectance near 633 nm missed the measured one by 4 percentage points in the median, but by 19 to 28 in copper, TiN and AuAl₂, and in an earlier test by 38 in VN."}, "notes": ["The spectrum is that of independent particles, without local fields or spin–orbit coupling. The free electrons' damping isn't calculated, but taken as 0.1 eV. The transitions between bands are smeared by 0.1 eV, and their lifetimes, which would smooth peaks and dips, are left out.", "A reflectance is a flat surface's at normal incidence, and the colour is that of its mirror reflection in daylight. They and ε are means over polarisations. The film is free-standing and has that mean ε, and the sunlight is AM1.5G. The sphere is far smaller than the wavelength, and a value for a range is a mean over photon energy. The dip is the lowest clear local minimum from 390 to 750 nm, and its place is only rough.", "r²SCAN puts the filled d bands of Au too high, so any transitions from them begin too low, in a true metal by some tenths of an eV.", "The lowest plasmon is taken as the first energy at which ε₁ rises through zero with an ε₂ under 2, or under 5 if that zero is sharp. The strongest peak of energy loss can lie far higher. Over 8 eV ε₁ often grazes zero, so the plasmon can be many eV wide, and another zero could have counted. Its energy hasn't been tested against measurement."], "values": {"unscreened_plasma_energy_of_free_electrons_eV": 5.6, "least_unscreened_plasma_energy_over_polarisations_eV": 3.19, "polarisation_of_plasmon_and_onset": "across c", "lowest_plasmon_eV": 13.31, "interband_onset_eV": null, "reflectance_percent": {"450 nm": 63, "550 nm": 63, "633 nm": 62, "650 nm": 63}, "permittivity_at_633_nm": {"ε1": -5.4, "ε2": 25}, "dip_in_reflectance": {"wavelength_nm": 400, "reflectance_percent": 58}, "interband_ε2": {"0.5 eV": 45, "0.75 eV": 48, "1 eV": 41, "1.25 eV": 36, "1.5 eV": 26, "2 eV": 25, "3 eV": 14, "5 eV": 4.7}, "plasmonic_quality_−ε1/ε2_at_633_nm": 0.21, "colour_CIELAB": {"L*": 83, "a*": 0, "b*": 0, "C*": 1}, "sunlight_absorbed_by_an_opaque_piece_percent": 33, "daylight_through_a_10_nm_film_percent": 17, "width_of_hyperbolic_range_eV": 0.0, "absorption_of_a_small_sphere_in_water_um2_per_um3": {"400 to 700 nm": 14, "700 to 1350 nm": 3.9}, "mean_interband_ε2_from_800_to_2500_nm": 40}, "structure": {"cell": {"a": 4.286, "c": 28.399}, "sites": [["Y", "3a", 0, 0, 0], ["Au", "6c", 0, 0, 0.1244], ["Au", "6c", 0, 0, 0.3952], ["Ga", "3b", 0, 0, 0.5], ["Al", "6c", 0, 0, 0.2444]], "relaxed_in": "r²SCAN", "starting_structure": "a calculated one from the Alexandria database"}, "ground_state": {"method": "r²SCAN", "program": "dft", "energy_above_hull_meV_per_atom": 105, "magnetic_order": "none"}, "notes_on_the_results": {"notes": ["The free electrons' plasma energy is 5.60 eV (6.5 across c and 3.2 along c). The plasmon is given for light polarised across c, where the crystal conducts best. With the transitions between bands, the lowest plasmon lies at 13.31 eV, where that polarisation's ε₁ rises through zero and ε₂, with the free electrons' part, is 1.2.", "For light polarised across c, the ε₂ of the transitions between bands is already over 1 at 0.3 eV, the lowest energy that is looked at, so no onset is given. A clear window, in which it stays under 1 just above the plasmon, is looked for only where the plasmon lies under 5 eV.", "The absorption of a small sphere of it in water has no strong, clear peak between 0.5 and 5 eV, but rises to 106 μm² per μm³ by 5 eV. The sphere's plasmon needs ε₁ near −3.5 and a small ε₂.", "From 0.42 eV to 1.94 eV, ε₁ is negative for one polarisation and positive for another, and that is the widest of several such stretches. But to count as hyperbolic it has to be larger in size than ε₂ in both, and no such range is 0.05 eV wide. Within that stretch it comes nearest at 0.72 eV, where ε is −52 + 59i across c and 21 + 49i along c."]}, "run_times": {"this_property": ["r²SCAN single point with independent-particle optics (8 atoms, 400 k-points, 105 bands, k·p interpolation between the k-points): 37 s on 4 vCPUs (AMD EPYC)."]}}